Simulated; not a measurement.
{"formula": "C6H6N4Ni", "space_group": "Pbcn", "property": "orbital make-up of the electronic states", "method": {"name": "r²SCAN+rVV10, with Löwdin's projections of the states", "program": "our DFT code", "known_error": "In our tests on 61 crystals, our DFT code and VASP agreed within 0.05 eV on a centre and 1 point on a share nine times in ten, but another choice of orbitals often changes a share by 10 to 60% of itself, and typically moves a centre by 0.1 eV, or by 0.3 for an early metal's d and 0.7 for a metal's p."}, "notes": ["Our DFT code projects the states on free atoms' orbitals, made orthogonal by Löwdin's method, and our own script averages over energy, so counts and shares are approximate.", "A shell's centre is the mean energy of the middle 80% of its filled states, over all its element's atoms, and its marks are the means around their 10% and 90% points. Its count includes its share of the bonds, so a formally empty shell has one too.", "Energies are from the valence-band top, and states are counted down to −12 eV. A shell may have gaps between its marks, so its centre is a mean and needn't be a level. Weight in a distant band can pull a mark far out, and the centre too.", "The shares of the highest filled and the lowest empty state are means over any states that are degenerate with them. Those within 0.3 eV can differ, since a flatter band nearby can outweigh that state.", "The rest of the states lies in shells that aren't named, such as most elements' outer s, or in no orbital, as between the atoms. Most metals' empty p shells aren't projected on, so their neighbours' counts and shares take in part of that weight.", "The remaining notes are on the crystal's structure and ground state.", "The gap in r²SCAN+rVV10 is typically 20 to 30% too narrow, by our tests."], "caution": "Some of these results are doubtful; see the notes after them.", "values": {"filled_shells": {"Ni 3d": {"electrons_per_atom": 8.5, "centre_eV": -0.89, "lower_mark_eV": -4.4, "upper_mark_eV": 0.0}, "C 2p": {"electrons_per_atom": 2.7, "centre_eV": -5.38, "lower_mark_eV": -10.1, "upper_mark_eV": -0.9}, "N 2p": {"electrons_per_atom": 3.6, "centre_eV": -5.31, "lower_mark_eV": -10.0, "upper_mark_eV": -2.0}, "H 1s": {"electrons_per_atom": 0.7, "centre_eV": -7.18, "lower_mark_eV": -10.4, "upper_mark_eV": -5.1}}, "shares_within_0.3_eV_of_the_valence_band_top_percent": {"Ni 3d": 82, "C 2p": 8, "N 2p": 4, "the rest": 7}, "shares_within_0.3_eV_of_the_conduction_band_bottom_percent": {"Ni 3d": 59, "N 2p": 19, "C 2p": 4, "H 1s": 2, "the rest": 16}, "shares_of_the_highest_filled_state_percent": {"Ni 3d": 84, "C 2p": 4, "N 2p": 2, "the rest": 10}, "shares_of_the_lowest_empty_state_percent": {"Ni 3d": 61, "N 2p": 15, "C 2p": 4, "H 1s": 3, "the rest": 17}}, "structure": {"cell": {"a": 7.31, "b": 8.716, "c": 10.264}, "sites": [["Ni", "4c", 0, 0.0659, 0.25], ["C", "8d", 0.1076, 0.3118, 0.4247], ["C", "8d", 0.2148, 0.2098, 0.7568], ["C", "8d", 0.2286, 0.4321, 0.4256], ["N", "8d", 0.1456, 0.223, 0.3179], ["N", "8d", 0.1595, 0.0819, 0.8185], ["H", "8d", -0.003, 0.2837, 0.4902], ["H", "8d", 0.1563, 0.2518, 0.6675], ["H", "8d", 0.2428, 0.4752, 0.9942]], "relaxed_in": "r²SCAN+rVV10", "starting_structure": "a measured one from the Crystallography Open Database"}, "ground_state": {"method": "r²SCAN+rVV10", "program": "our DFT code", "energy_above_hull_meV_per_atom": 160, "magnetic_order": "none"}, "notes_on_the_results": {"notes": ["What a shell has below the lowest energy that is counted, as in the 2s bands of N, O and F, is left out, so its count can be short. That limit may run through a band here, so the marks and centres of C 2p, N 2p and H 1s may depend on it."]}, "run_times": {"this_property": ["Our DFT code, r²SCAN+rVV10 single point with density of states (68 atoms, 36 k-points, 336-point k-mesh for the density of states): 88 s on 16 vCPUs (AMD EPYC)."]}}